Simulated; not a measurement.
{"formula": "Ca3BN3", "space_group": "P4/mmm", "property": "point defect", "of": {"defect": "interstitial Ca"}, "method": {"name": "HSE06 supercell at one k-point, with the atoms held where r²SCAN left them after a search in PBEsol, and corrected for its size", "program": "VASP 6.6.1, with our DFT code for the band gap and the permittivities, and pydefect 0.10.1 for the correction", "known_error": "This sort of defect wasn't checked systematically, but donors' levels deeper than 0.1 eV were 0.3 eV from measured ones on average, and anion vacancies' 0.5 eV."}, "notes": ["Charges from +2 to 0 were calculated, in a supercell of 56 atoms whose images lie 10.0 Å apart. There, at one mean-value k-point, away from Γ, VASP relaxed seven defect structures with PBEsol, and then, with r²SCAN, the best at each charge that the defect held. A relaxation stops, often at its first step in the second functional, once it is predicted to gain under 4 meV more in the first or 8 meV in the second, and that gain is counted. One that runs out of steps may have up to 50 meV left. The size correction (after Kumagai and Oba) uses a static permittivity of 14.7 to 16.2 by axis.", "Only its likeliest places were calculated, so a lower one may have been missed. Only the nearest neighbours are listed, so longer bonds may be left out."], "caution": "Some of these results are doubtful; see the notes after them.", "structure": {"cell": {"a": 3.548, "c": 8.108}, "sites": [["Ca", "1a", 0, 0, 0], ["Ca", "2h", 0.5, 0.5, 0.2771], ["B", "1b", 0, 0, 0.5], ["N", "1c", 0.5, 0.5, 0], ["N", "2g", 0, 0, 0.334]], "relaxed_in": "r²SCAN", "starting_structure": "a measured one from the Crystallography Open Database"}, "values": {"host_band_gap_eV": 1.33, "stable_charges": [2, 1, 0], "further_charges_may_be_stable": true, "transition_levels": [{"charges": "+2/+1", "above_valence_band_eV": null, "below_conduction_band_eV": null}, {"charges": "+1/0", "above_valence_band_eV": null, "below_conduction_band_eV": null}]}, "ground_state": {"method": "r²SCAN", "program": "our DFT code", "energy_above_hull_meV_per_atom": 0, "magnetic_order": "none"}, "notes_on_the_results": {"notes": ["VASP then ran HSE06 on three of the defect's structures and on the perfect cell, with the atoms held. Those are the states that were stable in r²SCAN or might become so, and the hybrid hasn't tested any other charge. The valence-band top is the perfect cell's highest level, moved by r²SCAN's step from its k-point to the true top, and the gap of 1.3 eV is HSE06's by our DFT code.", "A carrier is widely spread in the hybrid. In so small a cell its exchange with itself and the size correction then make its level too deep, so that isn't settled.", "As the Fermi level rises through the gap, the defect's charge goes from +2 to +1, then 0. (+2/+1) isn't settled, and came out 1.18 eV above the valence-band top and 0.14 eV below the conduction-band bottom. (+1/0) isn't settled: at a charge of 0, a further electron may well be held like the one before it, but this method can't show by how much. It isn't known whether the defect can turn negative.", "Counting from the valence-band top, the study from r²SCAN's energies, in the same gap, has (+2/+1) at 1.23 eV; (+1/0) at 1.25 eV.", "At a charge of +2, it has 4 N at 2.16 to 2.30 Å and 4 Ca at 2.53 to 2.62 Å. At a charge of +1, with one unpaired electron and 34% of the atoms' spin on two Ca, it has 4 N at 2.18 to 2.30 Å and 4 Ca at 2.53 to 2.63 Å.", "At a charge of +1 a carrier has a wide orbital, which in so small a cell gains up to 0.16 eV too much by exchange with itself, so it may be bound that much less.", "Not every starting structure settled in the search for a distortion that traps an electron at a charge of +2, so a lower state at a charge of +1 may have been missed.", "These further numbers aren't settled. By HSE06's own states, at +2, +1 and 0, (+1/0) lies 0.03 eV inside the conduction band. The energy of so spread an electron depends on the cell. At its one k-point, the perfect crystal's lowest empty level lies 0.63 eV above the conduction-band bottom, and the electron gains up to 0.16 eV by exchange with itself.", "The remaining notes are on the crystal's structure and ground state.", "At its size, the gap in r²SCAN is typically 20 to 40% too narrow, by our tests, and can be under half the real one."]}, "run_times": {"this_property": ["Our DFT code, r²SCAN single point (7 atoms, 100 k-points): 6 s on 4 vCPUs (AMD EPYC).", "Our DFT code, HSE06 single point (7 atoms, 144 k-points): 15 s on 16 vCPUs (AMD EPYC).", "Our DFT code, r²SCAN single point with band energies (7 atoms, 216 k-points, bands at 4 k-points): 6 s on 4 vCPUs (AMD EPYC).", "Our DFT code, r²SCAN DFPT Γ-point phonons, permittivity and Born charges with their ground state (7 atoms, 216 k-points, further k-points of its own for the field's response): 26 s on 16 vCPUs (AMD EPYC).", "pydefect, finite-size charge corrections, 9 runs: 2 to 3 s each on 4 vCPUs (AMD EPYC), summing to 24 s.", "Its runs, timed or not, include those on the perfect crystal, and the semilocal search for the defect's structures."]}}